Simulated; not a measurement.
{"formula": "Cu2CdGeS4", "space_group": "Pmn2_1", "property": "surface energy and band edges", "of": {"face": "(0 1 0)", "termination": "2 S, with 2 Cu at 0.11 Å beneath it as cut"}, "method": {"name": "r²SCAN on a slab, with HSE06 for the band edges that are marked so", "program": "dft", "known_error": "In our tests on ten faces, ionisation energies were on average 0.4 eV off in HSE06 and 0.8 in r²SCAN, and up to 1.1 and 1.7 too low (MgO), and seven faces' affinities 0.3 and 0.4 eV off on average, and up to 0.9 and 1.2; the surface energy is untested."}, "notes": ["The cut breaks 8.3 Cu–S (2.31 Å) bonds per nm², for the two new faces together.", "The slab is bare and stoichiometric. A learned potential (PET-OMat) chose its cut and starting positions, from which r²SCAN relaxed it, with its middle held. A reconstruction may have been missed.", "The remaining notes are on the crystal's structure and ground state.", "r²SCAN puts Cu's and Ag's filled d levels too high, so such a compound's gap is typically 0.6 to 1.1 eV too narrow, and can close."], "values": {"surface_energy_J_per_m2": 0.24, "ionisation_energy_eV": 5.19, "electron_affinity_eV": 4.38, "ionisation_energy_hse06_eV": 5.81, "electron_affinity_hse06_eV": 4.13, "gap_at_face_eV": 0.81, "tensile_surface_stress_averaged_over_directions_N_per_m": 0.1, "outer_atoms_move_out_from_slab_middle_A": {"S": 0.04}}, "structure": {"cell": {"a": 7.698, "b": 6.536, "c": 6.294}, "sites": [["Cu", "4b", 0.2492, 0.172, 0], ["Cd", "2a", 0, 0.3423, 0.4983], ["Ge", "2a", 0, 0.6776, 0.9958], ["S", "2a", 0, 0.3451, 0.9027], ["S", "2a", 0, 0.7047, 0.3523], ["S", "4b", 0.2304, 0.8449, 0.8629]], "relaxed_in": "r²SCAN", "starting_structure": "a measured one from the Crystallography Open Database", "slab": {"atoms": 48, "thickness_A": 19.6, "surface_cell": {"a": 6.29, "b": 7.7, "gamma": 90.0}}}, "ground_state": {"method": "r²SCAN", "program": "dft", "energy_above_hull_meV_per_atom": 0, "magnetic_order": "none"}, "run_times": {"this_property": ["The learned potential PET-OMat, first guess at the structure, which DFT may not use (16 atoms): 12 s on 4 vCPUs (AMD EPYC).", "The learned potential PET-OMat, screening and relaxations of candidate slabs, 3 runs (at most 128 atoms): from 76 s (1 face) to 7.2 min (14 faces) on 16 vCPUs (AMD EPYC), summing to 11 min.", "r²SCAN relaxation in a fixed cell, 6 runs (cell with vacuum): from 48 s (32 atoms, 12 k-points, 3 steps) to 35 min (96 atoms, 8 k-points, 4 steps) on 16 vCPUs, summing to 63 min.", "r²SCAN single point, 8 runs (cell with vacuum): from 36 s (48 atoms, 6 k-points) to 8.9 min (96 atoms, 10 k-points) on 16 vCPUs, summing to 27 min.", "r²SCAN single point, 4 runs: from 27 s (16 atoms, 105 k-points) to 48 s (32 atoms, 9 k-points, cell with vacuum) on 4 vCPUs (AMD EPYC), summing to 2.5 min.", "r²SCAN single point with band energies, 3 runs (cell with vacuum): from 5.5 min (48 atoms, 20 k-points, bands at 16 k-points) to 23 min (96 atoms, 10 k-points, bands at 14 k-points) on 16 vCPUs, summing to 34 min.", "r²SCAN single point with band energies, 2 runs (16 atoms, bands at 1 k-point): 19 s (64 k-points) and 21 s (54 k-points) on 4 vCPUs (AMD EPYC).", "HSE06 single point, 3 runs: from 3.1 min (16 atoms, 54 k-points) to 79 min (48 atoms, 6 k-points, cell with vacuum) on 16 vCPUs (AMD EPYC), summing to 88 min.", "HSE06 single point (64 atoms, 3 k-points, cell with vacuum): 14 min on 32 vCPUs (AMD EPYC).", "Together these used 67 vCPU-hours.", "These runs were for 3 cuts of its faces together."]}}